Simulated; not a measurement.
{"formula": "NaCa2AcS4", "space_group": "P2/m", "property": "relaxed structure and formation energy", "method": {"name": "r²SCAN+rVV10", "program": "dft", "known_error": "On compounds with a large volume per atom in our tests, it missed measured formation enthalpies by 0.06 eV per atom and volumes by 1.7% on average."}, "notes": ["A learned potential took the relaxation's first steps, and DFT finished it. No distortion of lower symmetry was looked for, except any that an order of spins or orbitals brings, so the crystal may be unstable against one.", "The values with spin–orbit coupling rest on a further run, with no atom moved. All the others leave it out.", "The hull is built from a list of measured and predicted phases of these elements, in the same method. Most of those were relaxed by a learned potential and then loosely by DFT, which in a few left the potential's cell as it was.", "A label such as Ca1 counts that element's sites, in the structure's order.", "The formation energy is relative to bcc Na, fcc Ca, fcc Ac and orthorhombic S₈.", "Our list of phases has no other structure of this formula, so none was compared.", "Actinium has no stable isotope, so this crystal is radioactive.", "The gap in r²SCAN+rVV10 is typically 20 to 30% too narrow, by our tests."], "structure": {"cell": {"a": 7.019, "b": 4.163, "c": 7.166, "beta": 108.76}, "sites": [["Na", "1a", 0, 0, 0], ["Ca", "1f", 0, 0.5, 0.5], ["Ca", "1g", 0.5, 0, 0.5], ["Ac", "1e", 0.5, 0.5, 0], ["S", "2m", 0.2441, 0, 0.7391], ["S", "2n", 0.2566, 0.5, 0.2652]], "relaxed_in": "r²SCAN+rVV10", "before_relaxation": {"source": "a calculated one from the Alexandria database", "space_group": "P2/m", "cell": {"a": 7.073, "b": 4.194, "c": 7.204, "beta": 108.67}, "sites": [["Na", "1a", 0, 0, 0], ["Ca", "1f", 0, 0.5, 0.5], ["Ca", "1g", 0.5, 0, 0.5], ["Ac", "1e", 0.5, 0.5, 0], ["S", "2m", 0.2461, 0, 0.7407], ["S", "2n", 0.2585, 0.5, 0.2658]]}}, "values": {"formation_energy_eV_per_atom": -2.271, "energy_above_hull_meV_per_atom": 27, "cohesive_energy_eV_per_atom": 4.98, "band_gap_eV": 2.15, "gap_is_direct": true, "least_direct_gap_eV": 2.15, "density_g_per_cm3": 3.84, "volume_Å3_per_atom": 24.79, "magnetic_order": "none", "formation_energy_with_spin_orbit_eV_per_atom": -2.27, "band_gap_with_spin_orbit_eV": 2.15, "least_direct_gap_with_spin_orbit_eV": 2.15, "dimensions_of_bonding": 3, "is_polar": false, "nearest_neighbours_Å": {"Ca–S": 2.83, "Na–S": 2.91, "Ac–S": 2.94}, "neighbours": {"Na": "6 S (2 at 2.91 and 4 at 3.00 Å) [NaS₆ octahedron]", "Ca1": "6 S (2 at 2.83 and 4 at 2.88 Å) [CaS₆ octahedron]", "Ca2": "6 S (2 at 2.85 and 4 at 2.87 Å) [CaS₆ octahedron, angles 87 to 93°]", "Ac": "6 S (2 at 2.94 and 4 at 2.98 Å) [AcS₆ octahedron]", "S1": "3 Ca (1 at 2.85 and 2 at 2.88 Å), 1 Na at 2.91 Å and 2 Ac at 2.98 Å", "S2": "3 Ca (1 at 2.83 and 2 at 2.87 Å), 1 Ac at 2.94 Å and 2 Na at 3.00 Å"}, "lowest_mixture_of_other_formulas": [{"formula": "CaS", "space_group": "Fm-3m", "share_of_atoms": 0.5, "formation_energy_eV_per_atom": -2.485, "structure_is_from": "the Materials Project"}, {"formula": "NaAcS2", "space_group": "I4_1/amd", "share_of_atoms": 0.5, "formation_energy_eV_per_atom": -2.11, "structure_is_by_analogy": true}], "energy_above_that_mixture_meV_per_atom": 27}, "notes_on_the_results": {"notes": ["Through its 6 S, Na shares edges with 2 Na, 6 Ca and 4 Ac, and corners with 6 Ca. Through its 6 S, Ca1 shares edges with 4 Na, 6 Ca and 2 Ac, and corners with 6 Ac. Through its 6 S, Ca2 shares edges with 2 Na, 6 Ca and 4 Ac, and corners with 6 Na. Through its 6 S, Ac shares edges with 4 Na, 6 Ca and 2 Ac, and corners with 6 Ca.", "No moments survive from a start with parallel spins.", "The band gap is direct, at Γ."]}, "run_times": {"relaxation_and_ground_state": ["The learned potential PET-MAD, first guess at the structure, which DFT may not use (8 atoms): 10 s on 4 vCPUs (Intel Xeon).", "r²SCAN+rVV10 single point, 3 runs (8 atoms): from 13 s (32 k-points) to 56 s (48 k-points, spin-polarised) on 4 vCPUs (Intel Xeon), summing to 96 s.", "r²SCAN+rVV10 relaxation (8 atoms, 48 k-points, 5 steps): 90 s on 4 vCPUs (Intel Xeon).", "r²SCAN+rVV10 single point with band energies (8 atoms, 54 k-points, bands at 114 k-points): 13 s on 16 vCPUs (Intel Xeon).", "r²SCAN+rVV10 single point with band energies (8 atoms, 54 k-points, bands at 5 k-points): 21 s on 4 vCPUs (Intel Xeon).", "r²SCAN+rVV10+SOC single point with band energies (8 atoms, 32 k-points, bands at 12 k-points): 31 s on 16 vCPUs (Intel Xeon).", "Together these used 26 vCPU-minutes."]}}